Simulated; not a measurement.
{"formula": "MgNi3", "space_group": "R-3m", "property": "Bader charges", "method": {"name": "r²SCAN, with Bader's analysis of the density", "program": "our DFT code", "known_error": "In our tests on over 100 crystals, our DFT code's and VASP's mean charges of an element differed by 0.01 e in the median, and by about 0.3 e at most, in perchlorates, where our DFT code's match a calculation with all the electrons."}, "notes": ["Sites are numbered by element in the order of the structure's list, and are given only where an element's atoms differ by 0.05 e or more.", "A Bader charge is not an oxidation state: in a salt it's usually smaller, and in an alloy it also counts how the atoms share the space.", "Our own script averages the atoms' charges, and gives any maximum of the density on a bond between two like atoms of a non-metal or metalloid to those atoms.", "Electrons between the atoms, as in an electride, count as an atom's unless the density has a maximum there.", "The remaining notes are on the crystal's structure and ground state.", "r²SCAN can give a metal moments that are too large, or that the real one lacks, and can choose the wrong order."], "caution": "The crystal's structure or ground state is in some doubt; see the notes after the results.", "values": {"mean_charges_e": {"Mg": 1.61, "Ni": -0.54}, "charges_of_unlike_sites_e": {"Ni1": -0.75, "Ni2": -0.4, "Ni3": -0.55}, "mean_basin_volumes_Å3": {"Mg": 5.7, "Ni": 14.9}}, "structure": {"cell": {"a": 4.724, "c": 23.411}, "sites": [["Mg", "3a", 0, 0, 0], ["Mg", "6c", 0, 0, 0.142], ["Ni", "3b", 0, 0, 0.5], ["Ni", "6c", 0, 0, 0.3337], ["Ni", "18h", 0.1656, 0.8344, 0.2499]], "relaxed_in": "r²SCAN", "starting_structure": "a calculated one from the Open Quantum Materials Database"}, "ground_state": {"method": "r²SCAN", "program": "our DFT code", "energy_above_hull_meV_per_atom": 43, "magnetic_order": "ferromagnetic"}, "notes_on_the_results": {"notes": ["The remaining notes are on the crystal's structure and ground state.", "Learned potentials relaxed some other structures of this formula and put them higher, and DFT didn't calculate them, so one may still be lower."]}, "run_times": {"this_property": ["Our DFT code, r²SCAN single point with Bader charges (12 atoms, 784 k-points, spin-polarised): 29 s on 16 vCPUs (Intel Xeon)."]}}